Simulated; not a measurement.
{"formula": "Hf4RhIr3", "space_group": "I4/mmm", "property": "electric field gradients and quadrupole couplings", "method": {"name": "r²SCAN", "program": "dft", "known_error": "These runs use's own PAW data, which differ from the ground state's."}, "notes": ["The gradients are for atoms at rest. Vzz is the tensor's principal value of largest size. A coupling is the size of eQVzz/h, for the isotope's tabulated quadrupole moment Q (Stone, IAEA, INDC(NDS)-0833, 2021). A site's number counts its element's sites in the structure's order.", "Spin–orbit coupling is left out, which can move the gradients at and beside Hf and Ir. In our tests it moved some heavy elements' by next to nothing, and Bi's in Bi₂Se₃ by over half."], "caution": "Some of these results are doubtful; see the notes after them.", "structure": {"cell": {"a": 4.551, "c": 13.527}, "sites": [["Hf", "8g", 0, 0.5, 0.1245], ["Rh", "2a", 0, 0, 0], ["Ir", "2b", 0, 0, 0.5], ["Ir", "4e", 0, 0, 0.2337]], "relaxed_in": "r²SCAN", "starting_structure": "a calculated one from the Alexandria database"}, "values": {"sites": {"Hf": {"Vzz_1e21_V_per_m2": -9.85, "asymmetry": 0.84, "isotope": "177Hf", "quadrupole_coupling_size_MHz": 803, "highest_NQR_line_MHz": 159}, "Rh": {"Vzz_1e21_V_per_m2": 0.95, "asymmetry": 0.0}, "Ir1": {"Vzz_1e21_V_per_m2": 4.86, "asymmetry": 0.0, "Vzz_axis": "along c", "isotope": "191Ir", "quadrupole_coupling_size_MHz": 95.9, "highest_NQR_line_MHz": 47.9}, "Ir2": {"Vzz_1e21_V_per_m2": -8.17, "asymmetry": 0.0, "Vzz_axis": "along c", "isotope": "191Ir", "quadrupole_coupling_size_MHz": 161, "highest_NQR_line_MHz": 80.6}}}, "ground_state": {"method": "r²SCAN", "program": "dft", "energy_above_hull_meV_per_atom": 88, "magnetic_order": "none"}, "notes_on_the_results": {"notes": ["By Löwdin's projections in the DFT code, Ir1's d orbitals hold 8.01 electrons, and dxy + dx²−y² − (dxz + dyz)/2 − dz² is −0.10, with z along the axis of Vzz; Ir2's d orbitals hold 7.99 electrons, and dxy + dx²−y² − (dxz + dyz)/2 − dz² is −0.05, with z along the axis of Vzz. These counts move charge from anions to cations, so they compare only between sites with like neighbours, and to about 0.03 electron. A positive imbalance makes Vzz more positive, but uneven p orbitals, which aren't counted, often outweigh it.", "The gradient at Ir1 and Ir2 is less sure than the known error says.", "At Hf and Rh, a coarser mesh of k-points may change the gradient by up to a quarter, or by 0.04 × 10²¹ V/m² where it is small.", "Where the asymmetry is near 1, Vzz's sign and axis say little."]}, "run_times": {"this_property": ["r²SCAN single point with electric field gradients (8 atoms, 3,087 k-points): 2.5 min on 4 vCPUs (Intel Xeon).", "r²SCAN single point with electric field gradients on a coarser k-mesh as a check (8 atoms, 1,600 k-points): 59 s on 4 vCPUs (Intel Xeon).", "r²SCAN single point (8 atoms, 800 k-points): 26 s on 4 vCPUs (AMD EPYC).", "Together these used 15 vCPU-minutes."]}}